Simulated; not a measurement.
{"material": "amorphous Zr₀.₉Hf₀.₁O₁.₇₁N₀.₁₉ on AlGaAs₂", "family": "amorphous insulators on silicon, germanium and other cubic channels", "design": {"channel": "AlGaAs2", "host": "Zr", "guest": "Hf", "share": 0.1, "nitrogen": 0.1}, "what": "one cell of amorphous Zr₀.₉Hf₀.₁O₁.₇₁N₀.₁₉", "formula": "Hf3Zr31N6O59", "method": "Quenched from the melt with the learned potential PET-MAD, which also gave the vibrations, and relaxed with its cell in r²SCAN (our DFT code). The gap with vibrations is from one snapshot, so its difference from the gap at rest is noisy. A gap is at Γ. It passes over one filled level for every 20 anions, and up to as many empty ones that are spread over fewer than ten atoms. The optical permittivity is from r²SCAN in VASP.", "check_against_measurements": {"summary": "This method failed its check, against internal photoemission from one group on 12 channels and photoemission from seven groups on silicon. Between channels, a change in the insulator's conduction edge over the channel's valence edge was 0.68 eV off (root mean square), where 0.5 was allowed and predicting no change gives 0.70. A change of insulator was 0.69 eV off for electrons, against 0.64, and 0.87 for holes, against 0.92. Without silica, both were about twice as far off as predicting no change. Against internal photoemission, the conduction edges of insulators other than silica lay 0.5 eV too low on silicon, on average, and 0.5 eV too high on germanium. Barriers for holes were 0.7 eV too high on average, and Al₂O₃'s and HfO₂'s on silicon 0.9 to 2.3 eV too high. Nine of the alloy channels weren't compared, SiGe among them. The channel's gap, which the barrier for electrons subtracts, is unchecked, as are the density, the permittivity and the bonds.", "properties": {}}, "caveats": ["By our own rule, a cell is partly crystallised if its cations' strongest Bragg peak is over half a perfect crystal's. Glassy ones have 0.15 to 0.4 of it, and some lie between.", "The hybrid's gaps of these glasses can miss those of real films by about 2 eV either way. Silica's is 9.9 eV against a measured 8.9 (Afanas'ev and Stesmans, 2000)."], "quench_ps": 14.1, "partly_crystallised": false, "density_g_cm3": 5.746, "optical_permittivity_zz": 4.852, "gap_ev": {"r2scan": 3.762, "hse06": 4.695, "dielectric_dependent_pbe0": 5.076, "dielectric_dependent_pbe0_with_vibrations": 4.57}, "cations": {"Hf": {"anions_around": 6.667, "median_bond_angstrom": 2.16}, "Zr": {"anions_around": 6.677, "median_bond_angstrom": 2.152}}, "largest_force_left_ev_angstrom": 0.026, "structure_from_learned_potential": {"lattice_angstrom": [[10.957, 0.0, 0.0], [0.0, 10.957, 0.0], [0.0, 0.0, 10.957]], "sites_fractional": [["O", 0.5283, 0.6369, 0.6172], ["O", 0.881, 0.8663, 0.1619], ["O", 0.52, 0.5605, 0.2344], ["Hf", 0.7619, 0.1726, 0.2572], ["Zr", 0.6377, 0.2094, 0.9225], ["O", 0.3413, 0.2894, 0.3489], ["Zr", 0.8229, 0.8749, 0.4645], ["Zr", 0.2794, 0.7223, 0.887], ["O", 0.2251, 0.739, 0.3508], ["O", 0.02, 0.2276, 0.6169], ["Zr", 0.9949, 0.1593, 0.4471], ["N", 0.9077, 0.9802, 0.6043], ["O", 0.7911, 0.3725, 0.8786], ["Zr", 0.2849, 0.1481, 0.2532], ["O", 0.0918, 0.3084, 0.3857], ["O", 0.3242, 0.1646, 0.7935], ["O", 0.5724, 0.1125, 0.74], ["Zr", 0.0116, 0.9972, 0.1946], ["O", 0.6705, 0.0213, 0.965], ["O", 0.3346, 0.8999, 0.9316], ["Zr", 0.8016, 0.7377, 0.7795], ["Zr", 0.5673, 0.8222, 0.6112], ["O", 0.1185, 0.0557, 0.7851], ["O", 0.4332, 0.3212, 0.1161], ["O", 0.4597, 0.794, 0.4491], ["O", 0.698, 0.5932, 0.822], ["N", 0.5018, 0.3392, 0.8362], ["O", 0.477, 0.1226, 0.9675], ["Zr", 0.544, 0.5201, 0.766], ["O", 0.6759, 0.8967, 0.7534], ["Zr", 0.7548, 0.057, 0.6878], ["O", 0.2799, 0.3125, 0.6045], ["Zr", 0.704, 0.3612, 0.4805], ["O", 0.4061, 0.0261, 0.2944], ["Hf", 0.7897, 0.5114, 0.0092], ["Zr", 0.0707, 0.4765, 0.8965], ["Zr", 0.4567, 0.2499, 0.684], ["Zr", 0.7095, 0.8818, 0.0745], ["O", 0.103, 0.8327, 0.8707], ["Zr", 0.986, 0.7649, 0.0199], ["O", 0.2559, 0.6766, 0.7167], ["O", 0.1772, 0.8672, 0.5672], ["Zr", 0.5465, 0.9204, 0.3218], ["Zr", 0.0606, 0.8991, 0.6935], ["Zr", 0.2457, 0.4115, 0.4357], ["Zr", 0.2688, 0.7111, 0.53], ["O", 0.9338, 0.5135, 0.3807], ["O", 0.8447, 0.8436, 0.9241], ["O", 0.3704, 0.5508, 0.4495], ["O", 0.9288, 0.7338, 0.4233], ["O", 0.5792, 0.8025, 0.9504], ["O", 0.9166, 0.6122, 0.9128], ["N", 0.1249, 0.8692, 0.1144], ["O", 0.1275, 0.0751, 0.332], ["O", 0.6928, 0.7667, 0.3535], ["O", 0.8128, 0.1541, 0.8329], ["Zr", 0.9954, 0.4053, 0.2507], ["Zr", 0.1644, 0.2383, 0.7399], ["O", 0.6059, 0.4913, 0.0223], ["O", 0.7394, 0.6796, 0.0985], ["Zr", 0.1875, 0.6705, 0.1967], ["O", 0.7486, 0.7504, 0.5977], ["N", 0.6276, 0.2761, 0.3315], ["O", 0.9897, 0.6442, 0.1719], ["O", 0.6935, 0.5326, 0.4066], ["O", 0.3408, 0.6831, 0.0899], ["O", 0.7604, 0.2262, 0.608], ["O", 0.0205, 0.4699, 0.7211], ["O", 0.8286, 0.4599, 0.5998], ["O", 0.5552, 0.3873, 0.5994], ["O", 0.9747, 0.4065, 0.0473], ["O", 0.1673, 0.4874, 0.2553], ["O", 0.2267, 0.3732, 0.8767], ["O", 0.9479, 0.2073, 0.1896], ["O", 0.6795, 0.0099, 0.2251], ["O", 0.8008, 0.4694, 0.1931], ["O", 0.9654, 0.7274, 0.6869], ["Zr", 0.535, 0.6207, 0.4083], ["Zr", 0.5196, 0.6603, 0.0619], ["O", 0.8601, 0.2728, 0.393], ["O", 0.4372, 0.882, 0.7147], ["O", 0.1428, 0.5659, 0.5198], ["N", 0.7257, 0.25, 0.0851], ["Zr", 0.9664, 0.5857, 0.5564], ["O", 0.991, 0.0561, 0.0168], ["Zr", 0.5088, 0.9575, 0.8689], ["Zr", 0.8241, 0.642, 0.2814], ["Zr", 0.8813, 0.3271, 0.719], ["Hf", 0.3512, 0.2588, 0.9681], ["N", 0.233, 0.1478, 0.0706], ["O", 0.8862, 0.029, 0.3523], ["O", 0.4378, 0.6146, 0.8812], ["O", 0.1459, 0.6243, 0.9794], ["Zr", 0.9106, 0.2248, 0.0015], ["O", 0.0166, 0.2811, 0.8548], ["O", 0.5455, 0.819, 0.1739], ["Zr", 0.5835, 0.3863, 0.1856], ["Zr", 0.1767, 0.9965, 0.9639], ["O", 0.649, 0.9633, 0.5025]]}, "structure_after_r2scan": {"lattice_angstrom": [[10.902, -0.172, 0.408], [-0.172, 10.773, 0.39], [0.408, 0.39, 10.839]], "sites_fractional": [["O", 0.5478, 0.6162, 0.6195], ["O", 0.8756, 0.8425, 0.1775], ["O", 0.4614, 0.5653, 0.2213], ["Hf", 0.7726, 0.1793, 0.2452], ["Zr", 0.6495, 0.2084, 0.924], ["O", 0.3637, 0.326, 0.3552], ["Zr", 0.8265, 0.8753, 0.4547], ["Zr", 0.3111, 0.7147, 0.8713], ["O", 0.2597, 0.7526, 0.3388], ["O", 0.0342, 0.2575, 0.5967], ["Zr", 0.9907, 0.1576, 0.4461], ["N", 0.9163, 0.9916, 0.5863], ["O", 0.7462, 0.3834, 0.8472], ["Zr", 0.2697, 0.1802, 0.2591], ["O", 0.1242, 0.2909, 0.3548], ["O", 0.3085, 0.1519, 0.8109], ["O", 0.5674, 0.1019, 0.7323], ["Zr", 0.0261, 0.9926, 0.1984], ["O", 0.6717, 0.0192, 0.9716], ["O", 0.3358, 0.9043, 0.9328], ["Zr", 0.8043, 0.7389, 0.8036], ["Zr", 0.5759, 0.7963, 0.6216], ["O", 0.1003, 0.0681, 0.7765], ["O", 0.3953, 0.3007, 0.1313], ["O", 0.4561, 0.8072, 0.476], ["O", 0.6828, 0.6044, 0.8736], ["N", 0.4973, 0.3315, 0.8318], ["O", 0.4773, 0.1218, 0.9739], ["Zr", 0.5957, 0.4899, 0.7506], ["O", 0.6782, 0.8874, 0.7585], ["Zr", 0.7523, 0.0582, 0.6697], ["O", 0.2908, 0.3126, 0.6017], ["Zr", 0.7288, 0.3802, 0.451], ["O", 0.3954, 0.0641, 0.3171], ["Hf", 0.7847, 0.4757, 0.0158], ["Zr", 0.0907, 0.5102, 0.861], ["Zr", 0.4566, 0.2462, 0.6813], ["Zr", 0.704, 0.8751, 0.0938], ["O", 0.1067, 0.8429, 0.8668], ["Zr", 0.9945, 0.7621, 0.021], ["O", 0.2213, 0.627, 0.7432], ["O", 0.2, 0.8732, 0.5809], ["Zr", 0.5311, 0.9566, 0.3467], ["Zr", 0.0616, 0.9082, 0.69], ["Zr", 0.2352, 0.4268, 0.4401], ["Zr", 0.2581, 0.7115, 0.5194], ["O", 0.8936, 0.5123, 0.4013], ["O", 0.8443, 0.8426, 0.9385], ["O", 0.3674, 0.5623, 0.4625], ["O", 0.9458, 0.7498, 0.4109], ["O", 0.5721, 0.8063, 0.9831], ["O", 0.9139, 0.607, 0.9219], ["N", 0.1285, 0.8593, 0.1161], ["O", 0.1208, 0.0579, 0.3423], ["O", 0.6991, 0.7552, 0.3775], ["O", 0.8091, 0.1599, 0.8088], ["Zr", 0.0033, 0.417, 0.2318], ["Zr", 0.1612, 0.2462, 0.7352], ["O", 0.6015, 0.4457, 0.0663], ["O", 0.7158, 0.6664, 0.1172], ["Zr", 0.2048, 0.6875, 0.186], ["O", 0.7694, 0.7403, 0.6099], ["N", 0.6357, 0.2644, 0.3344], ["O", 0.9991, 0.6304, 0.1792], ["O", 0.6398, 0.5186, 0.3582], ["O", 0.3503, 0.6892, 0.0606], ["O", 0.7893, 0.2277, 0.5753], ["O", 0.9942, 0.4915, 0.7032], ["O", 0.7846, 0.4795, 0.6172], ["O", 0.578, 0.3646, 0.5919], ["O", 0.9981, 0.4057, 0.0393], ["O", 0.1717, 0.5044, 0.2656], ["O", 0.2221, 0.3704, 0.8698], ["O", 0.9733, 0.1988, 0.1822], ["O", 0.6783, 0.0156, 0.2251], ["O", 0.8231, 0.4644, 0.1952], ["O", 0.971, 0.739, 0.6971], ["Zr", 0.5191, 0.6589, 0.3626], ["Zr", 0.5267, 0.6253, 0.037], ["O", 0.8808, 0.2867, 0.3624], ["O", 0.4422, 0.8284, 0.7477], ["O", 0.1251, 0.5776, 0.5076], ["N", 0.7673, 0.2515, 0.061], ["Zr", 0.9361, 0.6074, 0.559], ["O", 0.9897, 0.035, 0.0147], ["Zr", 0.514, 0.9561, 0.8805], ["Zr", 0.8246, 0.6463, 0.2721], ["Zr", 0.876, 0.3322, 0.7054], ["Hf", 0.3449, 0.2572, 0.9665], ["N", 0.213, 0.1359, 0.0798], ["O", 0.8788, 0.0353, 0.3432], ["O", 0.4499, 0.5866, 0.8746], ["O", 0.1482, 0.6318, 0.9821], ["Zr", 0.9466, 0.2159, 0.0009], ["O", 0.007, 0.3049, 0.8354], ["O", 0.5335, 0.8194, 0.2318], ["Zr", 0.5191, 0.3817, 0.2437], ["Zr", 0.185, 0.002, 0.9471], ["O", 0.6526, 0.9635, 0.5098]]}, "run_times": ["r²SCAN and HSE06 on the channel's crystal in our DFT code (8 atoms): 41 s on 16 vCPUs (AMD EPYC).", "melt, quench and vibrations of the glass with PET-MAD, 6 runs (99 atoms): 1,771 to 2,598 s each on 4 vCPUs (AMD EPYC).", "r²SCAN relaxation of the glass in our DFT code, 6 runs (99 atoms): 144 to 706 s each on 16 vCPUs (AMD EPYC, Intel Xeon).", "levels of the glass in our DFT code, once with HSE06 and twice with dielectric-dependent PBE0, 6 runs (99 atoms): 232 to 446 s each on 16 vCPUs (AMD EPYC, Intel Xeon).", "melt and quench of the insulator on the channel with PET-MAD, 10 runs (227 atoms): 997 to 1,255 s each on 16 vCPUs (AMD EPYC).", "r²SCAN relaxation of the stack in our DFT code, 10 runs (227 atoms): 171 to 513 s each on 16 vCPUs (AMD EPYC, Intel Xeon)."]}